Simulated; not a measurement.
{"material": "amorphous Sn₅₆In₂₀Si₁₅Ga₉ oxide", "nominal_atomic_percent": {"Ga": 3.15, "In": 7.01, "O": 64.97, "Si": 5.25, "Sn": 19.61}, "how_its_cells_were_made": "The learned potential PET-MAD-S 1.6 cooled 6 melts of about 99 atoms (starting temperature 3200 to 3600 K) at 70 to 79 K/ps, with its pressure corrected to DFT's, to 45% of their starting temperature, and then to 300 K in a few ps. VASP, in r²SCAN+rVV10 without spin, then relaxed each glass's atoms and volume at 0 K. Springs kept the hot anions from pairing. So fast a quench leaves more disorder than a real glass has, and the composition may really crystallise or unmix.", "cells": 6, "density": {"method": "The volume that VASP's r²SCAN+rVV10 gave after the learned potential's quench.", "known_error": "It was 4% from the measured density (root mean square) in 45 oxide glasses and dense films.", "g_per_cm3": 5.96}, "thermal_conductivity": {"method": "Calculated by the harmonic theory of Allen and Feldman, in r²SCAN+rVV10 without spin, by our plane-wave PAW DFT code. That relaxed each cell's atoms again at its volume, to 0.003 eV/Å, and found its force constants by perturbation theory, at 500 eV and Γ. They were interpolated to 4×4×4 wavevectors, with the long-ranged forces of the Born charges. A mode's diffusivity sums its couplings to the others by the heat flux, and we gave that sum's delta function a Gaussian's standard deviation of 1.1 to 1.2 meV, which is four spacings of the lower half of the modes. The modes have Bose–Einstein statistics, and the structure is frozen at every temperature. Anharmonicity, the long free paths of sound waves, any electrons' heat and a film's interfaces are left out.", "known_error": "It usually reads low, and it failed its check on films. For about 55 bulk oxide glasses at room temperature, it gave a median 0.8 of the measured value, and 0.65 to 1.1 for eight in ten. About a quarter of those were measured as diffusivities, which we multiplied by our own heat capacities. For 19 oxide and nitride films the median was 0.8 too, but that range was 0.5 to 1.6, and it predicted the changes between one laboratory's films no better than assuming none. In–Zn and In–Ga–Zn oxides read 0.45 to 0.75, and no oxide of Hf or Zr could be checked. Other temperatures are nearly unchecked, and the cold values can be much lower still, as Si₃N₄'s was at 100 K.", "numerical_tests": "In tests on three to fourteen oxide cells each, other k-points, a higher cutoff or HSE06 moved the value at 300 K by under 2%. Twice the atoms moved Al₂O₃'s by 2%, and SiO₂'s by −1 ± 8%. VASP's force constants, with our own sum, agreed within 3% in two cells.", "cautions": ["Some of these results are doubtful; see the notes after them."], "at_300_k_w_per_m_k": 0.739, "its_standard_error_over_the_cells": 0.01, "by_cell_at_300_k_w_per_m_k": {"1": 0.732, "2": 0.766, "3": 0.775, "4": 0.731, "5": 0.693, "6": 0.736}, "thermal_diffusivity_at_300_k_mm2_per_s": 0.309, "by_temperature_w_per_m_k": {"100 K": 0.411, "150 K": 0.543, "200 K": 0.633, "250 K": 0.695, "300 K": 0.739, "400 K": 0.793, "500 K": 0.823, "600 K": 0.841}, "notes_on_the_results": {"cautions": ["In cell 6, some interpolated modes away from Γ are imaginary, and are left out."]}}, "minimum_thermal_conductivity": {"method": "Cahill and Pohl's formula, for comparison, with the speeds of sound from Voigt's averages of VASP's r²SCAN+rVV10 elastic constants. For those a learned potential proposed how the ions follow a strain.", "known_error": "For about 75 oxides and nitrides, the value at 300 K was a median 1.0 times the measured one, and 0.7 to 1.6 for eight in ten. Such cells' Young's moduli average about a fifth under the measured ones, so the speeds are probably a tenth low.", "longitudinal_and_transverse_speeds_km_per_s": [5.3, 2.77], "at_300_k_w_per_m_k": 0.98, "at_high_temperature_w_per_m_k": 1.1}, "thermodynamics": {"method": "Our harmonic sums over the same r²SCAN+rVV10 modes of our DFT code, at constant volume.", "known_error": "They weren't checked against measurements. They leave out anharmonicity, expansion, the glass transition and the configurational entropy.", "heat_capacity_j_per_g_k": {"100 K": 0.166, "150 K": 0.248, "200 K": 0.314, "250 K": 0.364, "300 K": 0.401, "400 K": 0.451, "500 K": 0.481, "600 K": 0.499}, "vibrational_entropy_at_300_k_j_per_k_and_mole_of_atoms": 19.1, "zero_point_energy_mev_per_atom": 73.1}, "vibrations": {"method": "Our sums over the same harmonic r²SCAN+rVV10 modes and Allen–Feldman diffusivities of our DFT code, with the cells pooled. A participation ratio is 1 where all atoms share a mode's energy equally.", "known_error": "They weren't checked against measurements. In four cells of various glasses, VASP's wavenumbers agreed within about 5 cm⁻¹ (root mean square). So small a cell describes the lowest band poorly, and overstates a localised mode's participation ratio.", "columns": ["per cent of the modes", "their mean diffusivity in mm²/s", "per cent of the conductivity at 300 K", "their mean participation ratio at Γ", "per cent of the infrared intensity at Γ, by the Born charges of every cell"], "by_wavenumber_per_cm": {"0 to 100": [8.4, 0.605, 22.3, 0.24, 1.1], "100 to 200": [18.7, 0.413, 32.8, 0.34, 5.2], "200 to 300": [16.9, 0.282, 18.9, 0.39, 12.4], "300 to 400": [11.7, 0.189, 7.8, 0.3, 11.9], "400 to 500": [11.8, 0.208, 7.4, 0.26, 19.1], "500 to 600": [11.1, 0.214, 6.1, 0.25, 16.6], "600 to 700": [9.0, 0.18, 3.4, 0.17, 10.6], "700 to 800": [5.4, 0.091, 0.8, 0.09, 6.4], "800 to 900": [3.1, 0.057, 0.2, 0.05, 5.3], "900 to 1000": [2.5, 0.058, 0.1, 0.05, 6.1], "1000 to 1100": [1.2, 0.067, 0.1, 0.03, 4.6], "1100 to 1200": [0.1, 0.065, 0.0, 0.03, 0.7]}}, "dielectric_response": {"method": "Perturbation theory in r²SCAN+rVV10 by our DFT code, on a shifted 2×2×2 mesh, with the ions' part from the harmonic modes at Γ. One soft mode can dominate that part in a cell, so these are medians over every cell.", "known_error": "These weren't themselves checked against measurements. In 356 oxide cells both constants were a median 2% above those of a method in VASP, whose static constant erred by about 25% against measured oxides. That one was 1.6 to 1.8 times too high for five of nine films with much La or Zr, and only 0.4 to 0.6 of the four highest measured constants, those of Nb₂O₅, SrTa₂O₆, LaLuO₃ and a bismuth borate.", "electronic_dielectric_constant": 3.93, "static_dielectric_constant": 13.7, "mean_born_charges_e": {"Ga": 3.06, "In": 3.37, "O": -2.02, "Si": 3.39, "Sn": 4.05}}, "run_times": ["r²SCAN+rVV10 relaxation, perturbation theory with a field and Allen–Feldman sums in our DFT code, 6 runs (97 to 100 atoms): 543 to 688 s each on 16 vCPUs (AMD EPYC)."]}